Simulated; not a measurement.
{"step": "Al(CH3)3* → Al(CH3)2* + CH3*", "covered_by": "CO*, 6 in the cell, or 6.6 a nm²", "face": "CoAl(110)", "about": "Part of a network of reactions for the thermal atomic layer deposition of CoAl on itself. The slab was cut from the crystal at rev-vdW-DF2's lattice (a = 2.839 Å), and is 6.2 Å thick, with its lowest 50% of atoms held and Al and Co outermost. It's the face that NiAl and RhAl have lowest in rev-vdW-DF2, and its surface energy is 5% above that of CoAl's own lowest, (210), at the middle of the film's range of chemical potentials. In rev-vdW-DF2's tests of this slab with Cl, CO and an adatom, a finer k-mesh than the energies' moved an energy of adsorption by up to 0.02 eV (0.8%), a wider cell (where the site was the same) by 0.006 eV (0.3%), and more held layers by 0.04 eV (1.9%), where the percentages are of those energies' mean size. The clean slab has no moment in rev-vdW-DF2, but r²SCAN+rVV10 has a magnetic state that is 41 meV an atom lower, which isn't used.", "method": "Plane-wave PAW DFT in our DFT code. rev-vdW-DF2 made the structures and vibrations, from starts that learned potentials proposed, and r²SCAN+rVV10, optB88-vdW and RPBE are single points on those structures. optB88-vdW is close kin to rev-vdW-DF2, so their agreement shows little. RPBE has no dispersion, so it binds large fragments too weakly, to the slab and to each other. A star marks what is adsorbed. Energies are electronic, with no zero-point energy unless they say so. PET-MAD ran with D3 dispersion. The slab is Al32Co32, with its lowest 32 atoms held, in a cell of 0.91 nm² by 22.5 Å, with a dipole correction. Its k-mesh is 2×2 shifted for structures and 3×3 shifted for energies, which are extrapolated from a Gaussian smearing of 0.2 eV. Each energy had a search for lower electronic states. rev-vdW-DF2's also tested for a magnet, and the other methods have spin only where it found one. In a bond or a structure the slab's atoms are marked (s) and the layer's (l), and z is from the slab's highest atom under the layer alone. Atoms count as bonded within 1.22 times the sum of their covalent radii plus 0.1 Å, and hollows of different stacking aren't told apart. Wavenumbers are with the slab held still, so by the reduced mass the stretch of a bond to one of its atoms is too low, by up to about half where that atom is much the lighter. The layer is held still too, so the stretch of a heavy atom's bond to one of its light atoms can be several times too low. The layer's copies are spectators, and whatever the equation names is added to them. Every structure has that same count, which stay whole on the slab but are arranged anew, and its energy is taken against the layer alone, as its own search arranged it, which needn't be the lowest way. What is added can squeeze the spectators into the rest of a small cell, which can cost more than on a wide face at this coverage. Only a metal atom that is added, bare or in a complex, may bond to spectators, and not if one of its ligands is their like. Any other bond to one counts as another species, and so as another step. Whether such a layer would form, or last at a process's temperature, isn't tested here. Each reactant and product is at its lowest found, in a cell of its own with the whole layer. But Al(CH3)3* was sought by landing the free molecule, so a lower form may lie behind a barrier. A path may pass through such a form, and the values still count from the given one.", "the_layer_alone_in_rev-vdW-DF2": {"copies_by_their_bonds": {"C to 1 Co": 6}}, "search": "The learned potential PET-MAD began 18 scans and 40 guesses with the bonds half made, tried tops in 32 further arrangements of the spectators, and refined the lowest. DFT tried 2 of its lowest paths, and a lower one may exist. Moves between sites, of the spectators too, are taken to be faster than the step.", "known_errors": ["Against 15 barriers of small molecules on Ru, Rh, Ir and NiAl, derived from measurements (three are those of functionals that match molecular beams, one of them RPBE), the mean absolute error was 0.41 eV (46% of the mean size) in rev-vdW-DF2, 0.50 (55%) in r²SCAN+rVV10, 0.35 (39%) in optB88-vdW and 0.16 (18%) in RPBE. On average rev-vdW-DF2 put the 7 from the gas 0.56 eV (77%) too low, the 5 splittings on the surface 0.29 eV (31%) too low and the 3 recombinations 0.28 eV (22%) too high. In rev-vdW-DF2, 29 differences between them of over 0.2 eV (0.87 on average) were 58% off, and 86% had the right sign. So rev-vdW-DF2 missed our pass mark (0.2 eV and 25%, with differences under 50% off and 85% right in sign). RPBE met it. Trends between faces are barely tested. No measured case had a halogen, a precursor or a large ligand, or was on Mo or a silicide.", "In all 26 whole reactions that were checked against tabulated enthalpies (of metal halides, carbonyls and RuO₄), all four methods put the way from the gaseous precursor to the film too far uphill, by a mean 1.6 to 1.9 eV a molecule (47% to 57% of the mean size). Their spread doesn't show this error, and how it's shared among the steps is unknown.", "That check is of clean faces. Among spectators only two values were checked, water's binding among O on Ru and CO's barrier to burning among O on Rh (with 0.44 of a layer, against the measured 0.5), and the mean absolute error was 0.18 eV (20% of the mean size) in rev-vdW-DF2, 0.33 (37%) in r²SCAN+rVV10, 0.18 (21%) in optB88-vdW and 0.27 (30%) in RPBE. These are too few for a pass.", "A lower arrangement may exist. A fragment that is no step's reactant has seldom had such a start.", "Of 161 random states and tops on covered faces, a search twice as long from another seed found one lower by over 0.1 eV for 29 (18%), by 1.12 eV at most, and only a higher one for 25. It found one for 1 of the 2 that had none.", "In 14 random cases with no spin in the narrower cells, VASP's r²SCAN+rVV10 gave the saddles' heights over their two ends within 0.008 eV of this program's on average (1.0% of their mean size), and 0.04 eV at worst."], "outcome": "On the lowest proposed path DFT found no saddle, and its start relaxed straight to the products. The top is no stationary point: DFT relaxed it with its reacting coordinates held where PET-MAD's path was highest, and with springs on any other bond within the adsorbate that was about to part.", "top_above_the_reactants_eV": {"covered": {"rev-vdW-DF2": -0.02, "r²SCAN+rVV10": -0.17, "optB88-vdW": 0.07, "RPBE": 0.61, "range": "0.78 eV, 359% of their mean size (0.24 eV without RPBE)"}, "clean": {"rev-vdW-DF2": 0.06, "r²SCAN+rVV10": 0.08, "optB88-vdW": 0.08, "RPBE": 0.09}}, "top_above_the_free_molecule_eV": {"covered": {"rev-vdW-DF2": -0.66, "r²SCAN+rVV10": -1.0, "optB88-vdW": -0.68, "RPBE": 1.17, "range": "2.17 eV, 247% of their mean size (0.34 eV without RPBE)", "signs": "differ, but only by RPBE's"}, "clean": {"rev-vdW-DF2": -1.27, "r²SCAN+rVV10": -1.62, "optB88-vdW": -1.12, "RPBE": -0.09}}, "top_above_the_products_eV": {"covered": {"rev-vdW-DF2": 1.05, "r²SCAN+rVV10": 1.06, "optB88-vdW": 0.99, "RPBE": 1.33, "range": "0.34 eV, 31% of their mean size (0.07 eV without RPBE)"}}, "reaction_energy_eV": {"covered": {"rev-vdW-DF2": -1.07, "r²SCAN+rVV10": -1.23, "optB88-vdW": -0.92, "RPBE": -0.72, "range": "0.51 eV, 52% of their mean size (0.31 eV without RPBE)", "signs": "agree"}}, "entrance": "PET-MAD pressed the molecule through the layer onto the slab and lifted it off in several ways, and DFT relaxed only the highest point of the lowest one or two, with the height of its centre held and springs that keep its bonds from stretching far, which can raise it. A point whose layer then moved by over 0.8 Å is passed over, so the easiest way in may be lower. It lay 5.0 Å from the slab, and at -0.09 eV against the free molecule in rev-vdW-DF2. So no clear barrier over the gas was seen, but the potential may hide one further in.", "rates": {"about": "By transition-state theory, at kT/h over the highest in free energy of the top and the two sides, with no tunnelling, diffusion or count of equivalent paths. Where two fragments meet, a constant is per site, and is to be multiplied by both coverages. The adsorbate's atoms vibrate harmonically on a rigid slab, with imaginary modes and those under 50 cm⁻¹ raised to that, which understates the entropy of what is loosely bound. They leave out the layer's own vibrations and the entropy of its arrangements.", "°C": [200, 300, 400], "forward": {"rev-vdW-DF2_zero_point_change_to_the_top_eV": 0.05, "rev-vdW-DF2_prefactor_over_the_top_at_300_°C_per_s": "1.8e+11", "log10_rate_constant_per_s": {"rev-vdW-DF2": [11.0, 11.1, 11.1], "r²SCAN+rVV10": [12.6, 12.3, 12.2], "optB88-vdW": [10.0, 10.2, 10.3], "RPBE": [4.3, 5.5, 6.3], "range": [8.3, 6.8, 5.9], "range_without_RPBE": [2.6, 2.1, 1.9]}}, "backward": {"rev-vdW-DF2_zero_point_change_to_the_top_eV": 0.05, "rev-vdW-DF2_prefactor_over_the_top_at_300_°C_per_s": "6.3e+11", "log10_rate_constant_per_s": {"rev-vdW-DF2": [0.1, 2.1, 3.5], "r²SCAN+rVV10": [0.0, 2.0, 3.5], "optB88-vdW": [0.7, 2.6, 4.0], "RPBE": [-2.9, -0.3, 1.5], "range": [3.6, 2.9, 2.5], "range_without_RPBE": [0.7, 0.6, 0.5]}}, "from_the_gas": {"about": "Of an ideal gas that is trapped at every collision, and then either leaves or takes this step, on 15 sites a nm². It assumes a free way to where the path begins, which may be a ready hole in the layer, so the real chance may be orders of magnitude lower.", "collisions_per_site_and_s_at_10_Pa": [9500.0, 8600.0, 8000.0], "log10_chance_per_collision_if_the_way_in_is_free": {"rev-vdW-DF2": [-1.0, -2.0, -2.6], "r²SCAN+rVV10": [0.0, 0.0, -0.4], "optB88-vdW": [-0.8, -1.8, -2.5], "RPBE": [-20.5, -18.1, -16.3], "range": [20.5, 18.1, 15.9], "range_without_RPBE": [1.0, 2.0, 2.2]}}}, "in_rev-vdW-DF2": {"apart": {"Al(CH3)3*": "no bond to the slab; Al to a spectator's O", "Al(CH3)2*": "it lies clear of the slab; Al to a spectator's O (×2)", "CH3*": "C to 1 Al and 2 Co"}, "along_the_path": {"top": {"eV_against_the_top_on_the_structures_mesh": 0.0, "parting_Al1–C6_Å": 2.25, "bonded": "Al to 2 Al and 2 Co; C to 1 Co"}, "after": {"eV_against_the_top_on_the_structures_mesh": -0.11, "parting_Al1–C6_Å": 2.88, "bonded": "Al to 1 Al and 1 Co; C to 1 Al and 1 Co"}}, "at_the_top": {"bonds_to_the_slab_Å": {"Al1–Co(s)": [2.45, 2.74], "Al1–Al(s)": [2.94, 2.98], "C6–Co(s)": [2.11]}, "own_bonds_Å": {"Al1–C2": 2.0, "Al1–C6": 2.25, "Al1–H9": 1.89, "Al1–C10": 1.98}, "bader_charge_e": 0.28, "bader_charges_e": {"Al1": 2.12, "C2": -0.68, "C6": -0.44, "C10": -0.7}, "work_function_eV": {"the_layer_alone": 5.87, "with_it": 5.57}, "wavenumbers_cm-1": "67 106 118 134 137 170 183 193 228 245 280 322 415 551 553 610 614 647 673 677 791 1168 1182 1286 1361 1395 1397 1400 1408 1500 2788 2926 2928 2967 3003 3007 3033 3043 3059", "to_the_nearest_spectators_Å": ["H13–O(l) 2.47", "H4–O(l) 2.62", "H4–C(l) 2.72"], "structure_Å": "Al1 0.00 0.00 2.12; C2 0.96 -1.41 3.17; H3 0.66 -1.22 4.22; H4 2.05 -1.35 3.14; H5 0.68 -2.44 2.95; C6 1.50 1.68 2.21; H7 1.03 2.60 2.58; H8 2.58 1.80 2.34; H9 1.35 0.95 3.04; C10 -1.41 0.85 3.23; H11 -0.99 0.88 4.25; H12 -2.32 0.22 3.29; H13 -1.72 1.87 2.99; Al(s) -1.35 1.57 0.04; Al(s) 1.94 -0.77 0.00; Co(s) 1.12 1.54 0.14; Co(s) -0.49 -0.71 -0.17; O(l) -2.49 4.22 2.85; O(l) 4.62 -0.86 2.87; C(l) 3.13 -3.36 1.66"}}, "notes": ["Al(CH3)3* is bound differently on the clean face (Al to 1 Al and 2 Co; C to 1 Co (×2)), so the two faces' values are of unlike states.", "Where a top lies below the reactants or the products, the barrier is only the rise to the higher of those.", "In RPBE the reactant lies above the free molecule at this structure, so barriers and rates from that state mean little there."], "doubts": ["Some of these results are doubtful; see the notes after them."], "notes_on_the_results": {"doubts": ["In rev-vdW-DF2 1 of 5 starts of Al(CH3)3* didn't stay as they were. The lowest of those became Al(CH3)2* + CH3*, 0.17 eV below the given state, which may be short-lived.", "In rev-vdW-DF2 1 of 4 starts of Al(CH3)3* on the clean face didn't stay as they were. The lowest of those became Al(CH3)2* + CH3*, 0.58 eV below the given state, which may be short-lived.", "On PET-MAD 50 of 112 starts of Al(CH3)3* on the clean face broke up, so it may split as it lands. Its state is only the lowest that stayed whole.", "Another path has a saddle in rev-vdW-DF2, at +0.68 eV from this top."]}, "run_times": ["a search for a fragment's layers with the learned potential PET-MAD (92 atoms): 2,304 s on 16 vCPUs (AMD EPYC).", "anneals by molecular dynamics, and relaxations with a learned potential, and not DFT (76 atoms): 90 s on one shared H100.", "relaxations with a learned potential, and not DFT (76 atoms): 2 s on one shared H100.", "rev-vdW-DF2 relaxation of a slab in our DFT code, 5 runs (76 atoms): 61 to 153 s each on 16 vCPUs (AMD EPYC).", "rev-vdW-DF2 single point on a slab in our DFT code, with a search for lower electronic states, 3 runs (76 to 89 atoms): 33 to 539 s each on 16 vCPUs (AMD EPYC).", "a search for a fragment's poses with the learned potential PET-MAD (77 atoms): 1,484 s on 16 vCPUs (AMD EPYC).", "a search for a step's saddles with the learned potential PET-MAD, 2 runs (77 to 89 atoms): 931 to 3,092 s each on 16 vCPUs (AMD EPYC, Intel Xeon).", "a search for a fragment's poses among spectators with the learned potential PET-MAD (89 atoms): 1,286 s on 16 vCPUs (Intel Xeon).", "rev-vdW-DF2 search for a saddle and its ends in our DFT code, with the learned potential PET-MAD choosing the steps (89 atoms): 870 s on 16 vCPUs (Intel Xeon).", "r²SCAN+rVV10 single point on a slab in our DFT code, with a search for lower electronic states, 2 runs (76 to 89 atoms): 97 to 150 s each on 16 vCPUs (AMD EPYC, Intel Xeon).", "optB88-vdW single point on a slab in our DFT code, with a search for lower electronic states, 2 runs (76 to 89 atoms): 46 to 73 s each on 16 vCPUs (AMD EPYC, Intel Xeon).", "RPBE single point on a slab in our DFT code, with a search for lower electronic states, 2 runs (76 to 89 atoms): 17 to 30 s each on 16 vCPUs (AMD EPYC).", "rev-vdW-DF2 force constants of an adsorbate by finite differences in our DFT code, 3 runs (89 atoms): 322 to 502 s each on 16 vCPUs (AMD EPYC, Intel Xeon)."]}